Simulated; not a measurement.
{"formula": "Co10GeB3", "space_group": "Fm-3m", "property": "relaxed structure and formation energy", "method": {"name": "r²SCAN", "program": "dft", "known_error": "On magnetic metals in our tests, it missed measured formation enthalpies by 0.08 eV per atom and volumes by 2% on average. Its competing phases and elements may have used any of our builds. Put on one zero, their energies agreed within 0.13 meV per atom in nine of ten, but about one magnetic run in fifty ended in another state."}, "notes": ["A learned potential took the relaxation's first steps, and DFT finished it. No distortion of lower symmetry was looked for, except any that an order of spins or orbitals brings, so the crystal may be unstable against one.", "The hull is built from a list of measured and predicted phases of these elements, in the same method. Most of those were relaxed by a learned potential and then loosely by DFT, which in a few left the potential's cell as it was.", "In our tests the cohesive energies of 22 transition metals missed by 0.4 eV per atom on average, and a compound carries its elements' errors in proportion.", "The states at the Fermi level are averaged over about 0.1 eV.", "A label such as Co1 counts that element's sites, in the structure's order.", "Our list of phases has no other structure of this formula, so none was compared.", "r²SCAN puts the magnetic metals Cr, Fe and Co too low in energy beside many of their compounds, so one that has been made can seem unstable, most of all where that element is among its competing phases. In our tests, the formation energies of CoSb, Co₂P, Zr₂Co, HfCo₂, FeGe, FeSi and Cr₃Si lay about 0.1 to 0.2 eV per atom above measured ones, but those of Pt's alloys with Cr or Fe (CrPt₃, FePt, FePt₃ and Fe₃Pt) lay about as far below.", "r²SCAN can give a metal moments that are too large, or that the real one lacks, and can choose the wrong order."], "values": {"formation_energy_eV_per_atom": -0.077, "energy_above_hull_meV_per_atom": 61, "cohesive_energy_eV_per_atom": 5.06, "band_gap_eV": 0.0, "states_at_fermi_level_per_eV_per_atom": 1.08, "unenhanced_sommerfeld_coefficient_mJ_per_K2_per_mol_of_atoms": 2.54, "density_g_per_cm3": 8.36, "volume_Å3_per_atom": 9.85, "magnetic_order": "ferromagnetic", "kind_of_order_is_decided_in_this_method": true, "net_moment_μB_per_formula_unit": 11.76, "dimensions_of_bonding": 3, "is_polar": false, "nearest_neighbours_Å": {"Co–B": 2.04, "Co–Ge": 2.33}, "neighbours": {"Co1": "3 B at 2.04 Å, 1 Ge at 2.33 Å and 9 Co (3 at 2.47 and 6 at 2.57 Å)", "Co2": "2 B at 2.08 Å (158° apart), 9 Co (1 at 2.41, 4 at 2.45 and 4 at 2.57 Å) and 2 Ge at 2.85 Å", "Ge": "16 Co (4 at 2.33 and 12 at 2.85 Å)", "B": "8 Co (4 at 2.04 and 4 at 2.08 Å) [BCo₈ square antiprism]"}, "lowest_mixture_of_other_formulas": [{"formula": "CoB", "space_group": "Pnma", "share_of_atoms": 0.429, "formation_energy_eV_per_atom": -0.287, "structure_is_from": "the Materials Project"}, {"formula": "Co", "share_of_atoms": 0.429}, {"formula": "CoGe", "space_group": "Pnma", "share_of_atoms": 0.143, "formation_energy_eV_per_atom": -0.104, "structure_is_by_analogy": true}], "energy_above_that_mixture_meV_per_atom": 61}, "structure": {"cell": {"a": 10.333}, "sites": [["Co", "32f", 0.3803, 0.3803, 0.3803], ["Co", "48h", 0, 0.1675, 0.1675], ["Ge", "8c", 0.25, 0.25, 0.25], ["B", "24e", 0.2796, 0, 0]], "relaxed_in": "r²SCAN", "before_relaxation": {"source": "a calculated one from the Alexandria database", "space_group": "Fm-3m", "cell": {"a": 10.399}, "sites": [["Co", "32f", 0.3805, 0.3805, 0.3805], ["Co", "48h", 0, 0.1665, 0.1665], ["Ge", "8c", 0.25, 0.25, 0.25], ["B", "24e", 0.2781, 0, 0]]}}, "notes_on_the_results": {"notes": ["The formation energy is relative to ferromagnetic fcc Co (lower in r²SCAN than its usual form), diamond Ge and α-rhombohedral B."]}, "run_times": {"relaxation_and_ground_state": ["The learned potential PET-OMat, first guess at the structure, which DFT may not use (28 atoms): 9 s on 4 vCPUs (Intel Xeon).", "r²SCAN single point, 11 runs: from 12 s (28 atoms, 5×5×5 k-mesh, light settings) to 4.9 min (28 atoms, 5×5×5 k-mesh, spin-polarised, light settings) on 4 vCPUs, summing to 17 min.", "r²SCAN relaxation, 2 runs (spin-polarised): 14 s (28 atoms, 5×5×5 k-mesh, 5 steps) and 93 s (56 atoms, 72 k-points, 6 steps) on 16 vCPUs (AMD EPYC).", "r²SCAN single point, with its SCF unconverged (28 atoms, 5×5×5 k-mesh, spin-polarised, light settings): 19 min on 4 vCPUs (AMD EPYC 7R43).", "r²SCAN single point (28 atoms, 5×5×5 k-mesh, spin-polarised, light settings): 3.0 min on 16 vCPUs (AMD EPYC).", "r²SCAN single point, 3 runs (spin-polarised, light settings): from 4.7 min (28 atoms, 5×5×5 k-mesh) to 23 min (56 atoms, 64 k-points) on 4 vCPUs (Intel Xeon), summing to 39 min.", "r²SCAN relaxation, with its SCF unconverged (56 atoms, 72 k-points, spin-polarised): 40 s on one H100 GPU.", "r²SCAN relaxation (56 atoms, 72 k-points, spin-polarised, 10 steps): 26 min on 32 vCPUs (AMD EPYC).", "r²SCAN single point with band energies (28 atoms, 7×7×7 k-mesh, bands at 47 k-points, spin-polarised): 38 s on 16 vCPUs (AMD EPYC).", "Together these used 20 vCPU-hours and 40 s of an H100."]}}